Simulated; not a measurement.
{"formula": "Na2HgCdBr6", "space_group": "R3", "property": "spin–orbit splittings at the band edges", "method": {"name": "r²SCAN with spin–orbit coupling", "program": "dft", "known_error": "In our tests on 11 semiconductors with no atom heavier than tellurium, r²SCAN's split-off energies were typically 5% under the measured ones (in Carrier and Wei, arXiv:cond-mat/0403409), while its gaps are usually too narrow, and its spin splittings have had only one test against measurement (Sakano et al., arXiv:1205.3005)."}, "notes": ["The bands, and so the gap, were made self-consistent with spin–orbit coupling, with no atom moved.", "Coordinates of k are in the reciprocal axes of the conventional cell.", "The remaining notes are on the crystal's structure and ground state.", "The gap of a halide in r²SCAN+rVV10 is typically 25 to 35% too narrow, by our tests."], "structure": {"cell": {"a": 7.192, "c": 19.102}, "sites": [["Na", "3a", 0, 0, 0], ["Na", "3a", 0, 0, 0.4966], ["Hg", "3a", 0, 0, 0.1996], ["Cd", "3a", 0, 0, 0.6968], ["Br", "9b", 0.0356, 0.6907, 0.7675], ["Br", "9b", 0.0369, 0.353, 0.268]], "relaxed_in": "r²SCAN+rVV10", "starting_structure": "a calculated one from the Alexandria database"}, "values": {"r²SCAN_gap_without_the_coupling_eV": 1.88, "r²SCAN_gap_with_the_coupling_eV": 1.84, "valence_top_at": "near k = (0.28, −0.25, 0.49)", "conduction_bottom_at": "Γ", "valence_spin_splitting_meV": 21, "conduction_spin_splitting_meV": 0, "conduction_spin_splitting_coefficient_α_eV_Å": 0.06}, "ground_state": {"method": "r²SCAN+rVV10", "program": "dft", "energy_above_hull_meV_per_atom": 45, "magnetic_order": "none"}, "notes_on_the_results": {"notes": ["Without the coupling, neither edge is a threefold level that lies clear of the other bands, so no split-off energy is given.", "Spins at the valence edge: the band's two branches lie 21 meV apart. The edge is a valley away from the k-points at which time reversal makes them meet, so it has no linear coefficient. Of such points the band comes nearest to the edge at the zone-boundary point k = (0, 0.5, 1), 3.7 meV lower, near which its branches part by 2αk, with α of 0.08 eV Å roughly along [2 1 0], 0.06 roughly along [1 −3 −2], and next to nothing at right angles to both.", "Spins at the conduction edge: the band's two branches lie within 1 meV of each other. Near Γ they part by 2αk, with a linear coefficient α of 0.06 eV Å across [0 0 1] and next to nothing along it. The spins circle round the point at right angles to k, in Rashba's pattern. Their component along any one axis makes up at most 50% of their squared length, with each direction of k weighted by its splitting squared. Rashba's pattern makes up 99% of the spins' squared length, with the same weights."]}, "run_times": {"this_property": ["r²SCAN single point, 2 runs (10 atoms): 12 s (50 k-points) and 21 s (162 k-points) on 4 vCPUs (Intel Xeon).", "r²SCAN single point with band energies, 2 runs (10 atoms, 50 k-points): 15 s (bands at 18 k-points) and 21 s (bands at 41 k-points) on 4 vCPUs (Intel Xeon).", "r²SCAN+SOC single point with band energies (10 atoms, 50 k-points, with a search for the band edges over many further k-points): 32 s on 16 vCPUs (Intel Xeon).", "Together these used 13 vCPU-minutes."]}}